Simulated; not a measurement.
{"material": "amorphous La₀.₈B₀.₂O₁.₅ on 4H-SiC", "family": "amorphous insulators on GaN and silicon carbide", "design": {"channel": "4H-SiC", "host": "La", "guest": "B", "share": 0.2, "nitrogen": 0}, "what": "one cell of amorphous La₀.₈B₀.₂O₁.₅", "formula": "La32B8O60", "method": "Quenched from the melt with the learned potential PET-MAD, which also gave the vibrations, and relaxed with its cell in r²SCAN (our DFT code). The gap with vibrations is from one snapshot, so its difference from the gap at rest is noisy. A gap is at Γ. It passes over one filled level for every 20 anions, and up to as many empty ones that are spread over fewer than ten atoms. The optical permittivity is from r²SCAN in VASP.", "check_against_measurements": {"summary": "Barriers for holes were compared with 18 photoemission values from three groups, mostly of simple oxides on GaN. A change of insulator within one group's values was 0.63 eV off, against 1.03 eV for predicting no change, but among the metal oxides alone it was hardly better than predicting no change. Barriers for electrons failed the same check (1.6 eV off, no better than no change), and oxynitrides, the interface's own dipole and the other properties are unchecked.", "properties": {"barrier for holes": {"bar": "missed, with an error in a change of 0.63 eV, where 0.5 was allowed and predicting no change gives 1.03", "least_change_taken_as_resolved": "0.65 eV"}}, "failed": {"barrier for electrons": "an error in a change of 1.63 eV, against a bar of 0.50 and 1.60 for predicting no change"}}, "caveats": ["The hybrid's gaps of these glasses can miss those of real films by about 2 eV either way. Silica's is 9.9 eV against a measured 8.9 (Afanas'ev and Stesmans, 2000), and MgO's barriers on GaN are 2.3 eV for holes and 0.1 for electrons, against a measured 1.2 and 2.8 (Supardan and colleagues, 2019)."], "caution": "Some of these results are doubtful; see the notes after them.", "quench_ps": 14.7, "partly_crystallised": false, "density_g_cm3": 5.831, "optical_permittivity_zz": 4.046, "gap_ev": {"r2scan": 4.232, "hse06": 5.291, "dielectric_dependent_pbe0": 6.01, "dielectric_dependent_pbe0_with_vibrations": 5.795}, "cations": {"B": {"anions_around": 3.0, "median_bond_angstrom": 1.377}, "La": {"anions_around": 6.875, "median_bond_angstrom": 2.492}}, "largest_force_left_ev_angstrom": 0.049, "structure_from_learned_potential": {"lattice_angstrom": [[11.581, 0.0, 0.0], [0.0, 11.581, 0.0], [0.0, 0.0, 11.581]], "sites_fractional": [["B", 0.185, 0.2557, 0.5033], ["O", 0.8679, 0.9249, 0.8788], ["O", 0.6388, 0.2211, 0.662], ["La", 0.6805, 0.3409, 0.0626], ["La", 0.8271, 0.8086, 0.4332], ["La", 0.3175, 0.5427, 0.506], ["La", 0.1553, 0.433, 0.2162], ["La", 0.4527, 0.2816, 0.6193], ["O", 0.661, 0.6224, 0.1156], ["O", 0.3803, 0.4004, 0.7675], ["O", 0.2607, 0.5335, 0.0321], ["La", 0.5723, 0.4984, 0.804], ["O", 0.1263, 0.6247, 0.5023], ["La", 0.8728, 0.5845, 0.1899], ["O", 0.7134, 0.7724, 0.6407], ["La", 0.9002, 0.2412, 0.3075], ["La", 0.9793, 0.2324, 0.9972], ["O", 0.9705, 0.4321, 0.3157], ["B", 0.3031, 0.8149, 0.1349], ["La", 0.1074, 0.7646, 0.6563], ["O", 0.2942, 0.6756, 0.6856], ["O", 0.8096, 0.9497, 0.5993], ["La", 0.4811, 0.2378, 0.2948], ["O", 0.5246, 0.6827, 0.8628], ["La", 0.4868, 0.8674, 0.3328], ["B", 0.896, 0.0285, 0.8276], ["O", 0.0212, 0.8493, 0.4726], ["O", 0.295, 0.8601, 0.2448], ["La", 0.6829, 0.0973, 0.495], ["B", 0.7977, 0.6924, 0.6881], ["B", 0.6205, 0.7037, 0.1919], ["O", 0.8759, 0.1894, 0.5138], ["La", 0.622, 0.1026, 0.8337], ["O", 0.9794, 0.4232, 0.7089], ["B", 0.9504, 0.9379, 0.2581], ["La", 0.6966, 0.7688, 0.9544], ["O", 0.1403, 0.5558, 0.8652], ["La", 0.1737, 0.378, 0.7355], ["O", 0.4525, 0.3853, 0.4456], ["O", 0.2903, 0.5768, 0.313], ["La", 0.1456, 0.7439, 0.3342], ["O", 0.0628, 0.9179, 0.2283], ["O", 0.0858, 0.4271, 0.013], ["O", 0.134, 0.1868, 0.4221], ["O", 0.4026, 0.8454, 0.511], ["La", 0.3625, 0.0128, 0.6193], ["La", 0.9103, 0.5214, 0.887], ["O", 0.8994, 0.6822, 0.633], ["O", 0.0603, 0.0459, 0.0161], ["O", 0.4748, 0.1226, 0.4795], ["O", 0.5644, 0.6692, 0.2926], ["O", 0.5215, 0.5744, 0.5933], ["La", 0.2967, 0.7116, 0.8961], ["O", 0.8219, 0.1839, 0.1181], ["O", 0.231, 0.8564, 0.0509], ["La", 0.0117, 0.8401, 0.0204], ["La", 0.4847, 0.7574, 0.6728], ["O", 0.1615, 0.2368, 0.863], ["O", 0.1205, 0.8157, 0.8524], ["O", 0.394, 0.7475, 0.101], ["O", 0.8139, 0.6175, 0.3874], ["O", 0.6855, 0.1829, 0.316], ["O", 0.7418, 0.393, 0.8556], ["O", 0.5122, 0.4368, 0.9858], ["O", 0.1728, 0.3762, 0.5081], ["O", 0.6356, 0.9574, 0.9756], ["La", 0.1842, 0.0277, 0.8501], ["O", 0.6166, 0.948, 0.6755], ["La", 0.445, 0.9685, 0.0227], ["B", 0.7171, 0.8959, 0.6448], ["O", 0.8791, 0.6857, 0.0011], ["La", 0.632, 0.5043, 0.4297], ["O", 0.6274, 0.8175, 0.1621], ["La", 0.3708, 0.2818, 0.9579], ["O", 0.991, 0.0446, 0.7561], ["O", 0.6718, 0.9277, 0.3849], ["O", 0.77, 0.4277, 0.546], ["La", 0.181, 0.0781, 0.1814], ["O", 0.8598, 0.4306, 0.0641], ["O", 0.0619, 0.6427, 0.1933], ["La", 0.9562, 0.5051, 0.5056], ["O", 0.1783, 0.9563, 0.6397], ["O", 0.4249, 0.1414, 0.7764], ["O", 0.2449, 0.2082, 0.5969], ["O", 0.7615, 0.6358, 0.7833], ["La", 0.4411, 0.5315, 0.1572], ["O", 0.8316, 0.1307, 0.8475], ["O", 0.2998, 0.0996, 0.0236], ["B", 0.1631, 0.506, 0.971], ["O", 0.34, 0.3341, 0.1722], ["O", 0.4982, 0.0333, 0.2093], ["La", 0.8266, 0.2913, 0.6865], ["O", 0.3725, 0.8961, 0.821], ["O", 0.0671, 0.239, 0.1775], ["O", 0.9158, 0.0281, 0.3264], ["La", 0.7097, 0.0217, 0.1811], ["O", 0.8685, 0.8611, 0.217], ["O", 0.5472, 0.1873, 0.0024], ["La", 0.0192, 0.043, 0.5428], ["O", 0.5885, 0.4074, 0.2381]]}, "structure_after_r2scan": {"lattice_angstrom": [[11.715, 0.132, -0.056], [0.132, 11.848, -0.137], [-0.056, -0.137, 11.27]], "sites_fractional": [["B", 0.1877, 0.2498, 0.5071], ["O", 0.8495, 0.9182, 0.8912], ["O", 0.6415, 0.2226, 0.6719], ["La", 0.6876, 0.3565, 0.0638], ["La", 0.8184, 0.8122, 0.4109], ["La", 0.3135, 0.5353, 0.521], ["La", 0.1595, 0.4265, 0.2122], ["La", 0.4536, 0.2787, 0.6261], ["O", 0.6642, 0.6087, 0.1171], ["O", 0.3688, 0.3975, 0.7725], ["O", 0.262, 0.55, 0.0371], ["La", 0.5632, 0.5061, 0.8075], ["O", 0.1261, 0.6235, 0.5071], ["La", 0.879, 0.5768, 0.185], ["O", 0.7174, 0.7705, 0.6238], ["La", 0.9019, 0.2441, 0.316], ["La", 0.9775, 0.2313, 0.9954], ["O", 0.9731, 0.4314, 0.3128], ["B", 0.3075, 0.8341, 0.1433], ["La", 0.0997, 0.7693, 0.6559], ["O", 0.2962, 0.6801, 0.6876], ["O", 0.8045, 0.9446, 0.5858], ["La", 0.4853, 0.2424, 0.2956], ["O", 0.5125, 0.6864, 0.8707], ["La", 0.4903, 0.87, 0.3197], ["B", 0.8903, 0.0055, 0.825], ["O", 0.0105, 0.8406, 0.4662], ["O", 0.2888, 0.8714, 0.2586], ["La", 0.681, 0.0967, 0.4985], ["B", 0.7908, 0.6948, 0.6892], ["B", 0.6302, 0.6912, 0.1986], ["O", 0.8744, 0.1819, 0.5199], ["La", 0.6359, 0.1032, 0.8419], ["O", 0.9768, 0.4261, 0.7007], ["B", 0.9542, 0.9478, 0.2526], ["La", 0.6909, 0.7716, 0.9627], ["O", 0.132, 0.5532, 0.8705], ["La", 0.1621, 0.3604, 0.744], ["O", 0.4584, 0.3838, 0.454], ["O", 0.2904, 0.5727, 0.3198], ["La", 0.1507, 0.7401, 0.335], ["O", 0.0636, 0.912, 0.2276], ["O", 0.1594, 0.386, 0.9816], ["O", 0.1332, 0.1788, 0.4288], ["O", 0.4202, 0.8571, 0.5108], ["La", 0.3622, 0.0149, 0.6213], ["La", 0.906, 0.5366, 0.867], ["O", 0.9008, 0.6759, 0.6587], ["O", 0.0507, 0.0411, 0.0178], ["O", 0.4762, 0.1273, 0.4835], ["O", 0.5675, 0.6653, 0.2986], ["O", 0.5192, 0.5737, 0.602], ["La", 0.2947, 0.7138, 0.8983], ["O", 0.8187, 0.1992, 0.1189], ["O", 0.2424, 0.8789, 0.0528], ["La", 0.0043, 0.8372, 0.0243], ["La", 0.4872, 0.7612, 0.6731], ["O", 0.0898, 0.2061, 0.8157], ["O", 0.1207, 0.8114, 0.8588], ["O", 0.3989, 0.7652, 0.1148], ["O", 0.8139, 0.6195, 0.3856], ["O", 0.6826, 0.1856, 0.3196], ["O", 0.738, 0.4065, 0.852], ["O", 0.5103, 0.4405, 0.9915], ["O", 0.1759, 0.3682, 0.5098], ["O", 0.6233, 0.9562, 0.9827], ["La", 0.1652, 0.0214, 0.8463], ["O", 0.6242, 0.9428, 0.686], ["La", 0.4293, 0.9859, 0.998], ["B", 0.7185, 0.8919, 0.6385], ["O", 0.8746, 0.6877, 0.0025], ["La", 0.6319, 0.5032, 0.4337], ["O", 0.6502, 0.8014, 0.1749], ["La", 0.3798, 0.289, 0.9661], ["O", 0.9807, 0.9878, 0.7492], ["O", 0.6708, 0.9401, 0.3723], ["O", 0.7796, 0.4177, 0.5315], ["La", 0.1751, 0.0734, 0.1835], ["O", 0.894, 0.4315, 0.0433], ["O", 0.0585, 0.6447, 0.1939], ["La", 0.9557, 0.5124, 0.5053], ["O", 0.1786, 0.9547, 0.6309], ["O", 0.4364, 0.1384, 0.796], ["O", 0.2534, 0.2068, 0.6016], ["O", 0.7403, 0.6447, 0.7818], ["La", 0.4398, 0.5381, 0.166], ["O", 0.8414, 0.116, 0.8337], ["O", 0.2837, 0.1192, 0.0185], ["B", 0.1834, 0.4984, 0.9634], ["O", 0.3455, 0.3463, 0.1784], ["O", 0.4905, 0.0335, 0.2012], ["La", 0.8276, 0.2938, 0.6863], ["O", 0.3674, 0.8977, 0.8114], ["O", 0.071, 0.2416, 0.1802], ["O", 0.9303, 0.0399, 0.3235], ["La", 0.7011, 0.0349, 0.1732], ["O", 0.8667, 0.8858, 0.2038], ["O", 0.565, 0.2013, 0.0182], ["La", 0.0129, 0.0346, 0.5394], ["O", 0.592, 0.4102, 0.2437]]}, "notes_on_the_results": {"known_limit": "Against 12 measured cases on GaN and SiC, ten of this method's conduction edges were within about 0.8 eV, as often high as low. MgO's was about 3 eV too low, and that of an oxide of Al and Ti 1.5 eV too high. So a change in the barrier for electrons between insulators was no better than predicting none. "}, "run_times": ["r²SCAN and HSE06 on the channel's crystal in our DFT code (8 atoms): 8 s on 16 vCPUs (Intel Xeon).", "melt, quench and vibrations of the glass with PET-MAD, 6 runs (100 atoms): 1,336 to 2,156 s each on 4 vCPUs (AMD EPYC).", "r²SCAN relaxation of the glass in our DFT code, 6 runs (100 atoms): 276 to 1,097 s each on 16 vCPUs (AMD EPYC, Intel Xeon).", "levels of the glass in our DFT code, once with HSE06 and twice with dielectric-dependent PBE0, 6 runs (100 atoms): 235 to 538 s each on 16 vCPUs (AMD EPYC, Intel Xeon).", "melt and quench of the insulator on the channel with PET-MAD, 10 runs (270 atoms): 1,146 to 1,769 s each on 16 vCPUs (AMD EPYC).", "r²SCAN relaxation of the stack in our DFT code, 10 runs (366 atoms): 271 to 1,052 s each on 16 vCPUs (AMD EPYC, Intel Xeon)."]}